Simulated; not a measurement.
{"formula": "Pd7Pt", "space_group": "Fm-3m", "property": "magnetic ground state among collinear orders", "method": {"name": "r²SCAN", "program": "dft", "known_error": "On metals with no moment on V to Ni or in an f shell in our tests, it told rightly whether a magnet has a net moment or is an antiferromagnet in 4 of 7, gave moments to 7 of 18 that have no magnetic order, and made weak magnets' moments several times too large. Its competing phases and elements may have used one too. Put on one zero, their energies agreed within 0.13 meV per atom in nine of ten, but about one magnetic run in fifty ended in another state."}, "notes": ["The moments are spins alone, and a site's is that within a sphere whose radius is about 0.4 of its atom's shortest bond.", "A label such as Pd1 counts that element's sites, in the structure's order.", "The values with spin–orbit coupling rest on a further run, with no atom moved and the spins started along c. All the others leave it out.", "The magnetic orders were compared without spin–orbit coupling, which is strong on Pt, and can change which is lowest."], "caution": "Some of these results are doubtful; see the notes after them.", "structure": {"cell": {"a": 7.833}, "sites": [["Pd", "4a", 0, 0, 0], ["Pd", "24d", 0, 0.25, 0.25], ["Pt", "4b", 0.5, 0.5, 0.5]], "relaxed_in": "r²SCAN", "starting_structure": "a calculated one from the Alexandria database"}, "values": {"magnetic_order": "ferromagnetic", "kind_of_order_is_decided_in_this_method": true, "net_moment_μB_per_formula_unit": 2.98, "magnetisation_T": 0.29, "site_moments_μB": {"Pd1": 0.4, "Pd2": 0.38, "Pt": 0.43}, "spin_polarisation_at_fermi_level_percent": -47, "with_spin_orbit": {"sizes_of_spin_moments_μB": {"Pd": 0.34, "Pt": 0.32}, "net_spin_moment_μB_per_formula_unit": 2.56}, "without_it_on_the_same_k_points": {"sizes_of_spin_moments_μB": {"Pd": 0.4, "Pt": 0.43}, "net_spin_moment_μB_per_formula_unit": 3.08}, "list_of_orders": [{"order": "parallel spins (0.6 μB on Pt)", "energy_meV_per_magnetic_atom": 0}, {"order": "no moments", "energy_meV_per_magnetic_atom": 16.8}]}, "ground_state": {"method": "r²SCAN", "program": "dft", "energy_above_hull_meV_per_atom": 0}, "notes_on_the_results": {"notes": ["By their coarse meshes of k-points, the list's energies can be several meV off.", "The polarisation is averaged over about 0.1 eV, and is negative since it favours the minority spin.", "DFT often gives a metal weak moments that the real one lacks, so this one's may not be real.", "This is the lowest state found from 11 collinear starts. The list's distances and energies, per Pd or Pt atom, are from rougher runs with fewer k-points, on the structure relaxed from parallel spins. With the two compared states relaxed and with the full k-points, the best other state lies 5.4 meV per Pd or Pt atom higher."]}}